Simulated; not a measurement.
{"formula": "WRhPd", "space_group": "Cmcm", "property": "plasma frequency and Fermi velocity", "method": {"name": "r²SCAN", "program": "The DFT code and BoltzTraP2 26.3.1", "known_error": "In our tests on 28 metals, its plasma frequencies missed the measured ones by 13% in the median and were mostly too high, most of all in the magnets Fe and FeSn, at 1.7 and 2.6 times the measured."}, "notes": ["BoltzTraP2 interpolated the bands from 399 irreducible k-points. The sums over the Fermi surface are at 300 K, without spin–orbit coupling. The plasma frequency is Drude's, unscreened. All electrons are taken to have one mean free path λ, which isn't calculated. Correlations that make electrons heavier are left out."], "values": {"plasma_frequency_eV": 5.24, "rms_fermi_velocity_1e5_m_per_s": 5.09, "resistivity_times_mean_free_path_1e-16_ohm_m2": 9.92, "lowest_plasma_frequency_eV": 3.78, "highest_plasma_frequency_eV": 7.27, "resistivity_times_mean_free_path_along_best_axis_1e-16_ohm_m2": 5.18, "resistivity_times_mean_free_path_along_worst_axis_1e-16_ohm_m2": 19.6}, "structure": {"cell": {"a": 2.751, "b": 14.336, "c": 4.427}, "sites": [["W", "4c", 0, 0.1084, 0.25], ["Rh", "4c", 0, 0.4461, 0.25], ["Pd", "4c", 0, 0.7768, 0.25]], "relaxed_in": "r²SCAN", "starting_structure": "a calculated one from the Alexandria database"}, "ground_state": {"method": "r²SCAN", "program": "dft", "energy_above_hull_meV_per_atom": 15, "magnetic_order": "none"}, "notes_on_the_results": {"notes": ["The plasma frequency is 7.27 eV along a, 3.89 along c and 3.78 along b, with a root mean square of 5.24. On their own k-mesh, these sums have 0.59 states per eV and atom at the Fermi level.", "The resistivity times λ is 5.18 × 10⁻¹⁶ Ω m² along a, 17.1 along c and 19.6 along b, with a harmonic mean of 9.92."]}, "run_times": {"this_property": ["r²SCAN single point with band energies, 2 runs (6 atoms, 480 k-points): 17 s (bands at 170 k-points) and 21 s (bands at 320 k-points) on 4 vCPUs (AMD EPYC).", "r²SCAN single point with band energies (6 atoms, 480 k-points, bands at 399 k-points): 10 s on 16 vCPUs (AMD EPYC).", "BoltzTraP2, band interpolation and Boltzmann transport, 2 runs (6 atoms, 8 bands): 7 s (170 irreducible k-points) and 7 s (399 irreducible k-points) on 4 vCPUs (AMD EPYC).", "Together these used 6.1 vCPU-minutes."]}}